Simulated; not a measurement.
{"formula": "TaB2", "space_group": "P6/mmm", "property": "sound speeds, the Debye temperature, and rough estimates of the thermal conductivity", "method": {"name": "Christoffel's equation for sound, starting from the crystal as relaxed in r²SCAN", "program": "VASP 6.6.1", "run_in": "r²SCAN", "by_quantity": ["Debye temperature, longitudinal speed of sound, transverse speed of sound: r²SCAN, from the elastic constants"], "in_general": "The elastic constants, from strained cells in the ground state's own method, give the speeds and the Debye temperature. Cahill's model gives the conductivity of a glass, and Slack's formula a rough one for the crystal, with no scattering calculated and the anharmonicity guessed from Poisson's ratio. In our test on 51 measured crystals, with r²SCAN's elastic constants, Slack's was typically off by a factor of 2.6, either way. The ground state's own program gives the stresses. Our own scripts fit the elastic constants to them, and apply the published formulas."}, "values": {"longitudinal_sound_speed_of_a_polycrystal_in_km/s": 6.93, "shear_sound_speed_of_a_polycrystal_in_km/s": 4.08, "Debye_mean_of_the_sound_speeds_in_km/s": 4.5, "highest_sound_speed_in_any_direction_in_km/s": 7.14, "lowest_sound_speed_in_any_direction_in_km/s": 3.55, "acoustic_impedance_of_a_polycrystal_in_MRayl": 85.3, "Debye_temperature_from_the_elastic_constants_in_K": 642, "least_lattice_thermal_conductivity_at_300_K_by_Cahill's_model_in_W/(m_K)": 1.49, "lattice_thermal_conductivity_at_300_K_by_Slack's_formula_in_W/(m_K)": null}, "structure": {"cell": {"a": 3.09, "c": 3.307}, "sites": [["Ta", "1a", 0, 0, 0], ["B", "2d", "1/3", "2/3", 0.5]], "relaxed_in": "r²SCAN", "starting_structure": "a measured one from the Crystallography Open Database"}, "notes_on_the_results": {"notes": ["Sound, from the elastic constants by VASP's r²SCAN: in a polycrystal 6.93 km/s lengthwise and 4.08 in shear, from a bulk modulus of 318 GPa, a shear modulus of 205 GPa and a density of 12.30 g/cm³. Its acoustic impedance is 85.3 MRayl.", "The three waves' speeds in km/s are 7.11, 4.39 and 4.23 along a; 6.09, 4.23 and 4.23 along c. Over all directions they range from 3.55 to 7.14.", "Debye temperature: 642 K, from a mean speed of 4.50 km/s, which is over the single crystal's directions and weights the slowest waves most.", "Cahill's model gives 1.49 W/(m K) at 300 K for the conductivity that its lattice would have as a glass, which is roughly the least that it could have.", "In r²SCAN it is a metal, whose electrons carry and scatter heat, so Slack's estimate is left out."]}, "run_times": {"this_calculation": ["The learned potential PET-OMat, finite-difference Hessian to precondition DFT's relaxation, 4 runs (3 atoms): 1 to 9 s each on 4 vCPUs (AMD EPYC), summing to 18 s.", "VASP, r²SCAN relaxation in a fixed cell for the elastic constants, 4 runs (3 atoms, 12,672 k-points): from 32 s (1 step) to 6.4 min (2 steps) on 16 vCPUs, summing to 14 min.", "Together these used 3.7 vCPU-hours."]}}